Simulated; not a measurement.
{"film": "amorphous In–Sn oxide (In:Sn = 5:1)", "defect": "one H in an oxygen vacancy", "series": "Single H atoms in oxygen vacancies in amorphous In–Sn oxide (In:Sn = 5:1), from site to site", "method": "Plane-wave PAW DFT in our DFT code, at the one k-point (¼, ¼, ¼) and at the film's own fixed lattice. r²SCAN found the structures, with the middle of a smooth cutoff at 330 eV in the searches and then at 540 eV. HSE06, DD-PBE0 and HISS are single points at those structures, at 510 eV. DD-PBE0 has 1/ε∞ = 0.242 of exact exchange, by the film's calculated ε∞, and HISS is a double range-separated hybrid. An even number of electrons was relaxed without spin, and then tested for a lower magnetic state in r²SCAN, but in the hybrids only at saddles with a narrow gap. \"HSE06, relaxed\" is no single point, but has each structure converged again in HSE06. At each charge DFT relaxed starting structures about the site, and for a full shell that stayed there a learned potential proposed more. The lowest form at the site was taken, which needn't be the lowest in the cell. Where hops were searched, it then settled, step by step, into any lower minimum that it reaches with its electrons kept, either over less than 0.2 eV or, if that minimum is no hop away, by a way no higher than its lowest hop. Values are for the settled form unless they say otherwise. Only forms with the H on metal were searched, and a hydroxyl beside trapped electrons may lie lower, as one did by 1.1 eV in r²SCAN in a cell of amorphous SnO₂. Further electrons count as the defect's if a metal within 4.2 Å of the H has a good share of them, so their trap may be a new bond beside it. Some starts at −1 moved metals, an O or the H by 1 to 3 Å to make room for one, and how fast such a form arises is unknown. The learned potential followed up only the first round of those starts, and only where that gave a new or lower form. A formation energy has the Fermi level at the conduction edge, counts O from ½O₂ and H from ½H₂ at rest, and has Kumagai and Oba's correction for a charge's images. A level (q/q′) is the Fermi level at which those charges tie. Levels are counted from the same method's conduction edge in the perfect cell, with its atoms at rest, so a negative one is in the gap and a positive one in the band. That edge is at Γ, from a 2×2×2 mesh. Electrons that spread over more than a quarter of the atoms are the band's, and give no value. Atoms' shares and charges, lengths and harmonic wavenumbers are r²SCAN's. A free energy adds the ideal gas and three modes for each atom that comes or goes, and no other change in the film's vibrations or edges. To see whether the glass itself had relaxed, each full shell's form was undone, with any missing O put back in the best of up to 25 holes. A form one hop away wasn't, and may include such a gain. It's the end of one of the lowest few hops, and others may end lower. A metal counts as bonded to O and to H within 2.65 and 2.45 Å for In and 2.6 and 2.35 Å for Sn. A bond to O is broken or made if it passes that by 0.15 Å on both sides. Coordinates are in Å from the O, the vacant site, the H or the middle of two H.", "film's_making": "The film is modelled by 6 cubic and periodic cells of 155 atoms, with no surface and no hydrogen of their own. They're fully oxidised (In at +3, Sn at +4), so no cation dopes them, and they have no carriers. A learned potential cooled each from a melt, at 30 K/ps from 1,900 to 700 K, at no pressure. Its cations began mixed at random, and cells so small can't show whether they would separate. 3 more of this film's cells were dropped for beginning to crystallise. r²SCAN relaxed the cells to zero pressure, though a cube keeps a shear stress, mostly of 1 to 2 GPa, and aged them: it put a vacancy (neutral, and +2) or a proton at each O, or a hydride beside each metal atom, relaxed, undid that and relaxed again, and kept forms that were over 0.04 eV lower with no O–O or metal–metal bond. A wider search can still find lower ones. A sputtered or ALD film isn't made so, and its structure may differ.", "known_errors": "A random sample of defects was repeated, across some tens of amorphous oxides of In or Sn with various other cations. At the same structures, 34 r²SCAN levels differed in VASP by 0.03 eV, and 70 formation energies by 0.05 (root mean squares; 2 and 4% of the gap). From each method's conduction edge, 136 levels lay on average 0.53 eV higher in r²SCAN than in the RPA with G₀W₀'s edge, and 0.38 higher in HSE06 (20 and 14% of G₀W₀'s gap). DD-PBE0's and HISS's differed from the RPA's by 2 and 4% of it (root mean squares), though their gaps are 19 and 23% wider. None of those was a one-electron level, or that of a hydroxyl's own search. The following tests are of the same methods in amorphous In–Ga–Zn oxides, and not in this film. At 34 sites r²SCAN's search was repeated with twice the effort and another seed. Of their 60 forms, 49 kept their energy within 0.05 eV. Seven came out lower, by up to 0.4 eV (about 30% of r²SCAN's gap), and four higher, by up to 0.75. Forms in five compositions were relaxed again in cells eight times as large, in r²SCAN at the lower cutoff and with no new search. Some bare vacancies then gave their electrons to the band, and fell by 0.4 to 1.5 eV (30% of r²SCAN's gap or more), so the small cell can hold forms that a film wouldn't. They were all three neutral ones whose filled level lay within 0.3 eV of the conduction edge, three of 13 from there to 0.7, and seven of nine at +1 within 0.6, but none of 13 deeper forms. With electrons kept at the defect, 39 levels moved by 0.05 eV (root mean square; 4% of that gap), and 81 formation energies by 0.06, but 20 others, in which more than five atoms move over 0.5 Å, by 0.18 (15%). Those tests were made before starts that rearrange the film were added at −1. With about twice the starts, that form's energy then stayed within 0.05 eV at 11 of 16 sites, fell at two, by up to 0.7 eV (about half of r²SCAN's gap), and rose at three, by up to 0.5. In cells eight times as large, 20 forms with two electrons trapped beside one H were relaxed again too. Five of the nine whose filled level lay over r²SCAN's conduction edge or within 0.3 eV of it gave them to the band, but none of 11 deeper ones. With their electrons kept, their levels moved by 0.05 eV (root mean square; 3% of r²SCAN's gap).", "lab_check": "Nothing that this method gives for defects in this film has been checked against measurements. Against six measured amorphous oxides with Sn or Mg, HSE06's gaps were on average 31% too narrow, and HISS's and DD-PBE0's 12 and 15% off (root mean squares). What follows is of the same method in oxides of In, Ga and Zn alone. We found no measured thermodynamic level or formation energy of this defect in an amorphous film, so those and their trends with composition are unchecked. In crystalline ZnO, r²SCAN makes H on an O site a shallow donor, as is observed. Five of hydrogen's harmonic wavenumbers in crystalline ZnO and In₂O₃ were 5.3% from measured ones in r²SCAN (root mean square, with the stretches' anharmonicity taken out), which just misses our bar of 5%. This defect's two were 8% low and 5% high. HSE06's gap of amorphous InGaZnO₄ is 21% under measured ones, and DD-PBE0's and HISS's are 8 to 9% over.", "cell": {"atoms": "In50 Sn10 O95", "side_Å": 12.66, "film's_density_g/cm³": 6.92}, "site": "cell 5, site 86 (In2Sn), an O that was chosen at random, apart from its cell's others", "that_O_in_the_perfect_film": {"its_metals_(and_how_many_O_each_has)": "Sn at 2.03 Å (5 O), In at 2.06 Å (5 O), In at 2.11 Å (5 O)", "Bader_charge_e": -1.27, "electron's_potential_energy_over_the_mean_at_O_eV": -0.12, "atoms_within_3.5_Å_xyz": "O 0.00 0.00 0.00; Sn -0.72 1.44 -1.24; In -1.22 -1.61 0.43; In 2.02 -0.58 0.11; O -0.92 -0.04 -2.55; O 0.03 -2.08 2.00; O 0.91 2.56 -0.98; O 1.99 0.13 2.17; O -2.43 1.77 -0.16; O 2.52 0.18 -1.83; O -0.03 2.70 1.63; O -0.60 -2.93 -1.07"}, "cell's_gap_eV": {"r²SCAN": 1.1, "HSE06": 2.04, "DD-PBE0": 2.65, "HISS": 2.99, "HSE06, relaxed": 2.08}, "calculated_static_permittivity_in_the_correction": 17.0, "charges": [{"charge": "+1", "starting_structures": "28", "hydrogen_is": "H on metal", "hydrogen": [{"nearest_O_Å": 2.487, "its_metals": "In at 1.82 Å (4 O), Sn at 2.06 Å (4 O), In at 2.24 Å (5 O)", "Bader_charge_e": -0.46}], "from_the_chosen_site_Å": 0.48, "film's_change": {"furthest_move": "O by 1.38 Å", "move_over_0.5_Å": "2 O", "bonds_broken": "3 In–O", "bonds_made": "3 In–O"}, "atoms_within_3.5_Å_xyz": "H 0.00 0.00 0.00; In 1.71 -0.51 0.32; Sn -1.08 1.46 -0.97; In -1.69 -1.35 0.61; O -2.38 0.65 0.32; O -1.11 0.10 -2.37; O 2.15 0.31 -1.64; O 0.52 2.61 -0.72; O -0.34 -1.78 2.14; O 1.61 0.28 2.36; O -0.86 -2.67 -0.80; O -0.45 2.79 1.82; O 2.25 -2.46 0.68; In -0.56 -2.00 -2.80", "H's_wavenumbers_cm⁻¹": [1571, 867, 595], "formation_energy_eV": {"r²SCAN": 2.67, "HSE06": 2.49, "DD-PBE0": 2.78, "HISS": 3.03, "HSE06, relaxed": 2.52}, "of_which_the_images'_correction_in_r²SCAN_eV": 0.04, "a_lower_form_one_hop_away": {"hop": "from H on metal to a hydroxyl", "barrier_in_r²SCAN_eV": 0.9, "formation_energy_eV": {"r²SCAN": 2.01, "HSE06": 1.74, "DD-PBE0": 2.03, "HISS": 2.4, "HSE06, relaxed": 1.76}}, "to_add_for_a_free_energy_eV": {"for its O, against 0.2 bar of O₂": {"100 °C": -0.39}, "for its H, against 0.05 bar of H₂": {"100 °C": 0.3}, "note": "Those two gases can't be in equilibrium together. In H₂, water sets a far lower potential for O, which wasn't calculated."}}, {"charge": "0", "starting_structures": "5, of which 5 gave electrons to the conduction band", "no_form": "r²SCAN found none here, and the hybrids weren't tried."}, {"charge": "−1", "starting_structures": "68, of which 48 gave electrons to the conduction band, 1 went to another place or bonding and 1 trapped their charge elsewhere in the film", "hydrogen_is": "H on metal", "hydrogen": [{"nearest_O_Å": 2.503, "its_metals": "In at 1.87 Å (4 O), In at 1.89 Å (4 O)", "Bader_charge_e": -0.4}], "trapped_electrons": {"of_the_highest_filled_level": "Sn with 3 O has 28% (and gains 1.00 e)"}, "from_the_chosen_site_Å": 0.3, "film's_change": {"furthest_move": "Sn by 1.58 Å", "move_over_0.5_Å": "1 Sn and 1 O", "bonds_broken": "1 In–O and 1 Sn–O"}, "atoms_within_3.5_Å_xyz": "H 0.00 0.00 0.00; In -1.39 -1.20 0.38; In 1.85 -0.36 0.17; O -1.15 0.05 -2.22; O -0.23 -1.85 2.00; O 1.78 0.34 2.20; O 0.83 2.63 -0.90; O 2.31 0.44 -1.79; O -0.80 -2.72 -0.98; Sn -0.15 1.81 -2.55; O -0.24 2.83 1.70; O 2.33 -2.36 0.48", "H's_wavenumbers_cm⁻¹": [1392, 1010, 604], "trapped_electrons'_Kohn–Sham_level_eV": {"r²SCAN": 0.06, "HSE06": -0.45, "DD-PBE0": -1.05, "HISS": -0.98, "HSE06, relaxed": -0.57}, "formation_energy_eV": {"r²SCAN": 5.02, "HSE06": 4.8, "DD-PBE0": 4.52, "HISS": 4.97, "HSE06, relaxed": 4.75}, "of_which_the_images'_correction_in_r²SCAN_eV": 0.05, "to_add_for_a_free_energy_eV": {"for its O, against 0.2 bar of O₂": {"100 °C": -0.39}, "for its H, against 0.05 bar of H₂": {"100 °C": 0.3}, "note": "Those two gases can't be in equilibrium together. In H₂, water sets a far lower potential for O, which wasn't calculated."}}], "level_(+1/−1)_from_the_conduction_edge_eV": {"r²SCAN": 1.18, "HSE06": 1.16, "DD-PBE0": 0.87, "HISS": 0.97, "HSE06, relaxed": 1.12}, "that_level_with_the_lower_forms_one_hop_away_eV": {"r²SCAN": 1.5, "HSE06": 1.53, "DD-PBE0": 1.25, "HISS": 1.29, "HSE06, relaxed": 1.5}, "stable_charge_at_the_conduction_edge,_before_any_hop": {"r²SCAN": "+1", "HSE06": "+1", "DD-PBE0": "+1", "HISS": "+1", "HSE06, relaxed": "+1"}, "those_methods_agree_on_it": true, "formation_energy_of_this_site's_vacancy_with_no_H,_before_any_settling_elsewhere,_by_charge_eV": {"+2": {"r²SCAN": 2.19, "HSE06": 2.14, "DD-PBE0": 2.7, "HISS": 3.16, "HSE06, relaxed": 2.2}, "0": {"r²SCAN": 3.45, "HSE06": 3.32, "DD-PBE0": 3.32, "HISS": 3.88, "HSE06, relaxed": 3.31}}, "energy_of_filling_it_from_H₂,_for_each_H,_with_electrons_at_the_conduction_edge_eV": {"from charge 0 to +1": {"r²SCAN": -0.78, "HSE06": -0.83, "DD-PBE0": -0.54, "HISS": -0.85, "HSE06, relaxed": -0.8}, "from charge +2 to +1": {"r²SCAN": 0.47, "HSE06": 0.35, "DD-PBE0": 0.08, "HISS": -0.13, "HSE06, relaxed": 0.32}}, "notes": ["At charge −1, in r²SCAN, the highest filled level lies over the conduction edge or within 0.3 eV of it, so in a larger cell the band may take its electrons.", "At charge −1, a start whose charge was trapped further off, and so doesn't count as this defect's, lay 0.3 eV lower in the search.", "At charge −1, a start in which the vacancy or its H went to another place or bonding lay 0.1 eV lower in the search."], "note_on_the_runs": "A run of rough relaxations has up to four, with the time of all and the steps of the longest.", "run_times": ["rough r²SCAN relaxations of a search, in our DFT code, 47 runs (155 atoms): 101 to 3,131 s each on 4 vCPUs (AMD EPYC, Intel Xeon).", "relaxations with a learned potential, and not DFT, 2 runs (155 atoms): 9 to 10 s each on one shared H100.", "r²SCAN relaxation and single point, in our DFT code, 3 runs (155 atoms): 178 to 291 s each on 8 vCPUs (AMD EPYC, Intel Xeon).", "single points in HSE06, DD-PBE0, HISS, with the search for lower states, in our DFT code, 3 runs (155 atoms): 38 to 53 s each on one H100.", "HSE06 relaxation and single point, in our DFT code, 3 runs (155 atoms): 22 to 41 s each on one H100.", "r²SCAN force constants by finite differences, in our DFT code, 3 runs (155 atoms): 202 to 475 s each on 8 vCPUs (AMD EPYC, Intel Xeon).", "the molecule O₂ in each method, in our DFT code (2 atoms): 290 s on 8 vCPUs (AMD EPYC).", "the molecule H₂ in each method, in our DFT code (2 atoms): 97 s on 8 vCPUs (AMD EPYC).", "single points in r²SCAN, HSE06, DD-PBE0, HISS, with the search for lower states, in our DFT code (155 atoms): 112 s on one H100.", "single points in HSE06, with the search for lower states, in our DFT code (155 atoms): 33 s on one H100."]}